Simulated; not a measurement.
{"formula": "TiB2", "space_group": "P6/mmm", "property": "the elastic constants, and the bulk, shear and Young's moduli", "method": {"name": "small strains, starting from the crystal as relaxed in vdW-DF3-opt2", "program": "VASP 6.6.1", "run_in": "vdW-DF3-opt2", "as_run": ["VASP strained the relaxed crystal, in vdW-DF3-opt2."], "in_general": "The cell is strained slightly along each independent direction, its atoms are relaxed, and the elastic constants are read from the stresses, in the ground state's own method and magnetic order. The moduli are Hill's means for a dense polycrystal at 0 K. They say how a perfect crystal gives at first, and nothing of when it yields or breaks. Our DFT code, VASP or ABINIT gives the forces and stresses, and our own scripts fit the constants to them. Outside our DFT code they also relax the atoms, and they correct VASP's stress for its cutoff."}, "notes": ["VASP strained the relaxed crystal, in vdW-DF3-opt2."], "values": {"bulk_modulus_in_GPa": 260, "shear_modulus_in_GPa": 260, "Young's_modulus_in_GPa": 585}, "structure": {"cell": {"a": 3.022, "c": 3.21}, "sites": [["Ti", "1a", 0, 0, 0], ["B", "2d", "1/3", "2/3", 0.5]], "relaxed_in": "vdW-DF3-opt2", "starting_structure": "a measured one from the Crystallography Open Database"}, "notes_on_the_results": {"notes": ["Elastic constants in GPa (atoms relaxed under strains of about 2%, x along a and y in the plane of a and b): C₁₁ = 658, C₁₂ = 70.7, C₁₃ = 111, C₃₃ = 457, C₄₄ = 266.", "A polycrystal, by Hill's mean: bulk modulus 260 GPa, shear modulus 260 GPa, Young's modulus 585 GPa, Poisson's ratio 0.12."]}, "run_times": {"this_calculation": ["The learned potential PET-OMat, finite-difference Hessian to precondition DFT's relaxation, 4 runs (3 atoms): 1 to 14 s each on 4 vCPUs (Intel Xeon), summing to 30 s.", "VASP, vdW-DF3-opt2 relaxation in a fixed cell for the elastic constants, 4 runs (3 atoms, 13,248 k-points): from 48 s (1 step) to 5.7 min (3 steps) on 16 vCPUs, summing to 13 min.", "Together these used 3.4 vCPU-hours."]}}